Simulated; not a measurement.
{"formula": "La5Ru3Al2", "space_group": "I2_13", "property": "electron–phonon coupling and superconductivity", "method": {"name": "Harmonic phonons and their coupling to the electrons by linear response in r²SCAN, without spin–orbit coupling, and then the isotropic Eliashberg equations, with an assumed μ* of 0.13, the conventional value (arXiv:cond-mat/9604124), which we take at the phonons' root mean square energy", "program": "dft", "known_error": "In our tests on 39 superconductors it gave 0.3 to 5.5 times the measured transition temperature, and typically 1.3 times, on 20 its λ was typically 1.5 times the value inferred from experiment, and a few metals that hardly superconduct, or don't, got transitions of up to 12 K."}, "notes": ["The mesh of phonons stands for a supercell 17 Å wide. The electrons' smearing of 0.4 eV, with which the phonons were calculated, can hide a weak charge-density wave. For the sums over the Fermi surface, the phonons and their coupling were interpolated onto a much denser mesh.", "Our own script gets the gap at 0 K, which is Δ and not 2Δ, from the isotropic transition by Mitrović's fit, the coherence length from that gap, and the penetration depth from λ and the plasma energy, as means over directions for a crystal without defects."], "values": {"electron_phonon_coupling_lambda": 0.66, "lambda_by_the_element_that_moves": {"La": 0.39, "Ru": 0.22, "Al": 0.05}, "three_lowest_branches_share_of_lambda_percent": 12, "most_strongly_coupled_share_of_the_zone_that_gives_half_of_lambda_percent": 49, "superconducting_temperature_K": 2.2, "superconducting_temperature_at_other_mu_star_K": {"0.10": 3.0, "0.16": 1.5}, "superconducting_temperature_anisotropic_K": 2.2, "superconducting_temperature_by_mcmillans_formula_K": 2.4, "superconducting_temperature_by_allen_and_dynes_formula_K": 2.5, "superconducting_gap_meV": 0.34, "gap_spread_percent": 28, "london_penetration_depth_nm": 120, "coherence_length_nm": 98, "sommerfeld_coefficient_with_phonon_enhancement_mJ_per_K2_per_mol_of_formula_units": 24, "states_of_both_spins_at_fermi_level_per_eV_per_atom": 0.61, "plasma_energy_eV": 2.1, "root_mean_square_fermi_speed_1e6_m_per_s": 0.26, "coupling_weighted_logarithmic_mean_phonon_energy_meV": 9.2, "coupling_weighted_root_mean_square_phonon_energy_meV": 12, "lambda_times_mean_square_phonon_energy_meV2": 96, "phonon_energy_below_which_half_of_lambda_lies_meV": 8.8, "highest_phonon_energy_meV": 34}, "structure": {"cell": {"a": 9.952}, "sites": [["La", "8a", 0.1049, 0.1049, 0.1049], ["La", "12b", 0.4405, 0, 0.25], ["Ru", "12b", 0.8655, 0, 0.25], ["Al", "8a", 0.2924, 0.2924, 0.2924]], "relaxed_in": "r²SCAN", "starting_structure": "a calculated one from the Materials Project"}, "ground_state": {"method": "r²SCAN", "program": "dft", "energy_above_hull_meV_per_atom": 0, "magnetic_order": "none"}, "notes_on_the_results": {"notes": ["The anisotropic transition temperature is from equations that let the gap vary over the Fermi surface, and follow the density of states away from the Fermi level. At a quarter of that temperature, the middle 90% of the states at the Fermi level have gaps of 0.29 to 0.39 meV, a spread of 28% of their mean.", "With an eighth of the points on the mesh for the Fermi surface, λ comes out within 1%, and the transition within 0.1 K. The full mesh's density of states is within 3% of the converged one. The phonons' own mesh wasn't refined."]}, "run_times": {"this_property": ["r²SCAN single point (20 atoms, 3×3×3 k-mesh): 23 s on 4 vCPUs (Intel Xeon).", "r²SCAN single point (20 atoms, 6×6×6 k-mesh): 15 s on 16 vCPUs (Intel Xeon).", "r²SCAN relaxation (20 atoms, 5×5×5 k-mesh, 2 steps): 13 s on 16 vCPUs (AMD EPYC).", "r²SCAN DFPT electron–phonon coupling with its ground state, Boltzmann resistivity and Eliashberg equations (20 atoms, 4×4×4 k-mesh, 2×2×2 q-mesh, 10×10×10 fine k- and q-mesh): 25 min on 60 vCPUs (Intel Xeon).", "Together these used 25 vCPU-hours."]}}